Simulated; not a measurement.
{"formula": "RbAg2PS4", "space_group": "I-42m", "property": "orbital make-up of the electronic states", "method": {"name": "r²SCAN+rVV10, with Löwdin's projections of the states", "program": "our DFT code", "known_error": "In our tests on 61 crystals, our DFT code and VASP agreed within 0.05 eV on a centre and 1 point on a share nine times in ten, but another choice of orbitals often changes a share by 10 to 60% of itself, and typically moves a centre by 0.1 eV, or by 0.3 for an early metal's d and 0.7 for a metal's p."}, "notes": ["Our DFT code projects the states on free atoms' orbitals, made orthogonal by Löwdin's method, and our own script averages over energy, so counts and shares are approximate.", "A shell's centre is the mean energy of the middle 80% of its filled states, over all its element's atoms, and its marks are the means around their 10% and 90% points. Its count includes its share of the bonds, so a formally empty shell has one too.", "Energies are from the valence-band top, and states are counted down to −12 eV, or −17 for Rb 4p, P 3p and S 3p. A shell may have gaps between its marks, so its centre is a mean and needn't be a level. Weight in a distant band can pull a mark far out, and the centre too.", "The shares of the highest filled and the lowest empty state are means over any states that are degenerate with them. Those within 0.3 eV can differ, since a flatter band nearby can outweigh that state.", "These states are calculated without spin–orbit coupling, which would split Rb 4p.", "The remaining notes are on the crystal's structure and ground state.", "r²SCAN+rVV10 puts Cu's and Ag's filled d levels too high, so such a compound's gap is typically 0.6 to 1.1 eV too narrow, and can close."], "caution": "Some of these results are doubtful; see the notes after them.", "values": {"filled_shells": {"Rb 4p": {"electrons_per_atom": 6.0, "centre_eV": -10.69, "lower_mark_eV": -10.8, "upper_mark_eV": -10.4}, "Ag 4d": {"electrons_per_atom": 9.9, "centre_eV": -3.61, "lower_mark_eV": -4.8, "upper_mark_eV": -2.0}, "P 3p": {"electrons_per_atom": 2.8, "centre_eV": null, "lower_mark_eV": null, "upper_mark_eV": -4.5}, "S 3p": {"electrons_per_atom": 4.8, "centre_eV": -3.41, "lower_mark_eV": -6.8, "upper_mark_eV": -1.1}}, "shares_within_0.3_eV_of_the_valence_band_top_percent": {"S 3p": 70, "Ag 4d": 26, "P 3p": 1, "the rest": 3}, "shares_within_0.3_eV_of_the_conduction_band_bottom_percent": {"S 3p": 8, "Ag 4d": 1, "the rest": 91}, "shares_of_the_highest_filled_state_percent": {"S 3p": 72, "Ag 4d": 26, "the rest": 2}, "shares_of_the_lowest_empty_state_percent": {"S 3p": 4, "Ag 4d": 1, "the rest": 96}}, "structure": {"cell": {"a": 6.655, "c": 8.224}, "sites": [["Rb", "2a", 0, 0, 0], ["Ag", "4d", 0, 0.5, 0.25], ["P", "2b", 0, 0, 0.5], ["S", "8i", 0.1805, 0.1805, 0.3597]], "relaxed_in": "r²SCAN+rVV10", "starting_structure": "a calculated one from the Alexandria database"}, "ground_state": {"method": "r²SCAN+rVV10", "program": "our DFT code", "energy_above_hull_meV_per_atom": 0, "magnetic_order": "none"}, "notes_on_the_results": {"notes": ["Part of P 3p lies far down, among the s bands, which pull its lower mark down to −13.8 eV, and can pull its centre too, which comes out at −8.57 eV, so neither is given as a value.", "The highest energy at which Rb 4p holds most of the states is −10.50 eV, and the next band begins 0.90 eV above that.", "The rest of the states lies in shells that aren't named, such as most elements' outer s, or in no orbital, as between the atoms. At the conduction-band bottom it is so large that the named shells are a poor description. Most metals' empty p shells aren't projected on, so their neighbours' counts and shares take in part of that weight.", "The remaining notes are on the crystal's structure and ground state.", "The crystal's relaxation moved far from the starting structure.", "The crystal's relaxation began in space group I222 with 8 atoms in the primitive cell, and ended within 0.03 Å of the higher symmetry of space group I-42m."]}, "run_times": {"this_property": ["Our DFT code, r²SCAN+rVV10 single point with density of states (8 atoms, 6×6×6 k-mesh, 12×12×12 k-mesh for the density of states): 66 s on 16 vCPUs (Intel Xeon)."]}}